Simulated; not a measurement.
{"fragment": "cyclo[CH2CH2CHCHCH]", "formula": "C5H7", "face": "W(110)", "about": "Part of a network of reactions for the thermal atomic layer deposition of W on itself. The slab was cut from the crystal at rev-vdW-DF2's lattice (a = 3.172 Å), and is 6.7 Å thick, with its lowest 50% of atoms held. In rev-vdW-DF2's tests of this slab with Cl, CO and an adatom, a finer k-mesh than the energies' moved an energy of adsorption by up to 0.04 eV (2.1%), a wider cell (where the site was the same) by 0.010 eV (0.5%), and more held layers by 0.02 eV (0.8%), where the percentages are of those energies' mean size.", "method": "Plane-wave PAW DFT. rev-vdW-DF2 made the structures and vibrations, from starts that learned potentials proposed, and r²SCAN+rVV10, optB88-vdW and RPBE are single points on those structures. optB88-vdW is close kin to rev-vdW-DF2, so their agreement shows little, and RPBE has no dispersion, so it binds large fragments too weakly. A star marks what is adsorbed. Each fragment is alone in its cell on a clean face, where a film that grows is crowded and rough. Energies are electronic, with no zero-point energy unless they say so. The slab is W64, with its lowest 32 atoms held, in a cell of 1.14 nm² by 25 Å, with a dipole correction. Its k-mesh is 3×3 for structures and 3×3 for energies, which are extrapolated from a Gaussian smearing of 0.2 eV. Each energy had a search for lower electronic states. rev-vdW-DF2's also tested for a magnet, and the other methods have spin only where it found one. Free molecules and solids were relaxed in rev-vdW-DF2 too, in cells and meshes of their own, and each method has one cutoff for them and the slab. Atoms count as bonded within 1.22 times the sum of their covalent radii plus 0.1 Å, and hollows of different stacking aren't told apart. Wavenumbers are with the slab held still, so by the reduced mass the stretch of a bond to one of its atoms is too low, by up to about half where that atom is much the lighter.", "search": "The learned potential PET-MAD relaxed 112 starts, which were made by docking it at random sites. It then tried 96 changes to the lowest. Another learned potential relaxed 144 more starts. DFT relaxed 5 of the proposed structures.", "known_errors": ["Against 9 binding energies of H, O and small molecules on Ru, Rh and Ir, derived from measurements, the mean absolute error was 0.33 eV (29% of the mean size) in rev-vdW-DF2, 0.49 (43%) in r²SCAN+rVV10, 0.33 (29%) in optB88-vdW and 0.29 (25%) in RPBE. In rev-vdW-DF2, all of them were too strong. RPBE's error is mostly that of NH₃ and two alkanes, which it binds too weakly or not at all. In rev-vdW-DF2, 7 differences between them of over 0.2 eV (0.61 on average) were 25% off, and 100% had the right sign. So rev-vdW-DF2 missed our pass mark (0.2 eV and 25%, with differences under 50% off and 85% right in sign). Trends between faces are barely tested. No measured case had a halogen, a precursor or a large ligand, or was on Mo or a compound.", "A random 75 early fragments were searched again, about three times as hard and from another seed. In rev-vdW-DF2 that found a state over 0.1 eV lower (3% of a mean formation energy) in 6 of them, by at most 0.8 eV. The larger ones among them had had about 50 to 65 starts on PET-MAD, where later ones have 112."], "first_starts_that_became_something_else_on_PET-MAD": {"cyclo[CCH2CH2CHCH]* + H*": 7, "cyclo[CCCH2CH2CH]* + 2 H*": 2, "CHCH2CH2CHCH*": 1}, "formation_energy_eV": {"reaction": "5 CH4(g) → cyclo[CH2CH2CHCHCH]* + 6.5 H2(g)", "rev-vdW-DF2": 3.3, "r²SCAN+rVV10": 3.6, "optB88-vdW": 3.48, "RPBE": 5.2, "range": "1.90 eV, 49% of their mean size (0.30 eV without RPBE)", "signs": "agree"}, "in_rev-vdW-DF2": {"bonded": "C to 2 W (×2); C to 1 W (×2); H to 1 W", "bonds_to_the_slab_Å": {"C1–W(s)": [2.28, 2.48], "C3–W(s)": [2.26, 2.42], "C5–W(s)": [2.53], "H6–W(s)": [1.98], "C11–W(s)": [2.22]}, "own_bonds_Å": {"C1–C3": 1.52, "C3–C5": 1.52, "C5–H6": 1.18, "C5–C8": 1.54, "C1–C11": 1.49, "C8–C11": 1.52}, "bader_charge_e": -0.95, "bader_charges_e": {"C1": -0.38, "C3": -0.4, "C5": -0.04, "C8": 0.06, "C11": -0.24}, "work_function_eV": {"clean": 5.02, "with_it": 4.23}, "d_band_centre_of_the_bonded_atoms_when_clean_eV": 0.0, "largest_move_of_a_slab_atom_Å": 0.13, "wavenumbers_cm-1": "107 116 157 223 284 341 349 458 632 687 738 749 833 873 891 896 933 964 1015 1030 1105 1149 1155 1168 1190 1247 1284 1427 1577 2081 2768 2779 2899 2938 2985 3029", "poses_and_their_eV_above_it_on_the_structures_mesh": [["C to 2 W (×2); C to 1 W (×2); H to 1 W", 0.0], ["C to 2 W (×2); C to 1 W", 0.04], ["C to 2 W (×2); C to 1 W (×2); H to 1 W", 0.05], ["C to 3 W; C to 1 W (×2); H to 1 W", 0.09]], "structure_Å": "C1 0.00 0.00 1.87; H2 0.99 -0.24 2.33; C3 -0.45 1.45 1.87; H4 0.30 2.18 2.26; C5 -1.79 1.56 2.60; H6 -2.72 1.91 1.98; H7 -1.78 2.35 3.37; C8 -2.09 0.15 3.13; H9 -3.16 -0.10 3.05; H10 -1.82 0.09 4.20; C11 -1.20 -0.77 2.30; H12 -1.02 -1.77 2.73; W(s) -1.21 -0.77 0.09; W(s) 1.54 -0.70 0.05; W(s) -2.06 1.92 0.11; W(s) 0.68 1.97 -0.01"}, "run_times": ["a search for a fragment's poses with the learned potential PET-MAD (76 atoms): 342 s on 16 vCPUs (Intel Xeon).", "relaxations with a learned potential, and not DFT (76 atoms): 15 s on one shared H100.", "rev-vdW-DF2 relaxation of a slab, 6 runs (64 to 76 atoms): 78 to 254 s each on 16 vCPUs (AMD EPYC, Intel Xeon).", "rev-vdW-DF2 single point on a slab, with a search for lower electronic states, 4 runs (64 to 76 atoms): 122 to 693 s each on 16 vCPUs (AMD EPYC, Intel Xeon).", "r²SCAN+rVV10 single point on a slab, with a search for lower electronic states, 2 runs (64 to 76 atoms): 137 to 151 s each on 16 vCPUs (AMD EPYC).", "optB88-vdW single point on a slab, with a search for lower electronic states, 2 runs (64 to 76 atoms): 45 to 56 s each on 16 vCPUs (AMD EPYC).", "RPBE single point on a slab, with a search for lower electronic states, 2 runs (64 to 76 atoms): 29 to 47 s each on 16 vCPUs (AMD EPYC, Intel Xeon).", "rev-vdW-DF2 force constants of an adsorbate by finite differences in the DFT code, 2 runs (76 atoms): 962 to 1,239 s each on 16 vCPUs (AMD EPYC, Intel Xeon)."]}